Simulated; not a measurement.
{"formula": "Cd3Te2Se", "space_group": "Cc", "property": "surface energy and band edges", "of": {"face": "(0 1 0)", "terminations": ["Cd2TeSe, with Cd2TeSe at 2.19 Å beneath it as cut", "Cd, with Te at 0.09 Å beneath it as cut"]}, "method": {"name": "r²SCAN+rVV10 on a slab, with HSE06 for the band edges that are marked so", "program": "dft", "known_error": "In our tests on ten faces, ionisation energies were on average 0.4 eV off in HSE06 and 0.8 in r²SCAN, and up to 1.1 and 1.7 too low (MgO), and seven faces' affinities 0.3 and 0.4 eV off on average, and up to 0.9 and 1.2; the surface energy is untested."}, "notes": ["The cut breaks 5.2 Cd–Te (2.82 Å) and 1.7 Cd–Se (2.65 Å) bonds per nm², for the two new faces together.", "The slab's two sides differ, so its energy and stress are their means, and any pair of numbers is in the order of the terminations.", "The slab is bare and stoichiometric. A learned potential (PET-OMat) chose its cut and starting positions, from which r²SCAN+rVV10 relaxed it, with its middle held. A reconstruction may have been missed.", "The remaining notes are on the crystal's structure and ground state.", "Without spin–orbit coupling, a narrow gap in r²SCAN+rVV10 of a compound of Sb, Te, Hg or Tl can be too wide as well as too narrow.", "With spin–orbit coupling a gap in r²SCAN+rVV10 is usually too narrow, so it needn't be nearer the real one than the gap without."], "values": {"mean_surface_energy_J_per_m2": 0.39, "ionisation_energy_eV": [5.65, 5.62], "electron_affinity_eV": [4.61, 4.57], "ionisation_energy_hse06_eV": [5.89, 5.86], "electron_affinity_hse06_eV": [4.42, 4.39], "mean_tensile_surface_stress_averaged_over_directions_N_per_m": 0.3, "outer_atoms_move_out_from_slab_middle_A": [{"Te": 0.26, "Cd": -0.55, "Se": 0.14}, {"Cd": -0.66}]}, "structure": {"cell": {"a": 7.808, "b": 13.531, "c": 7.801, "beta": 109.37}, "sites": [["Cd", "4a", 0, 0.0756, 0], ["Cd", "4a", 0.0038, 0.2404, 0.5182], ["Cd", "4a", 0.0236, 0.4164, 0.0196], ["Te", "4a", 0.3831, 0.0846, 0.1373], ["Te", "4a", 0.3844, 0.2533, 0.6368], ["Se", "4a", 0.3839, 0.42, 0.138]], "relaxed_in": "r²SCAN+rVV10", "starting_structure": "a calculated one from the Alexandria database", "slab": {"atoms": 36, "thickness_A": 20.3, "surface_cell": {"a": 7.8, "b": 7.81, "gamma": 109.4}}}, "ground_state": {"method": "r²SCAN+rVV10", "program": "dft", "energy_above_hull_meV_per_atom": 7, "magnetic_order": "none"}, "notes_on_the_results": {"notes": ["The values leave out spin–orbit coupling, which takes the crystal's gap from 1.05 to 0.84 eV, and can move both band edges.", "Another cut of this face gives 0.41 J/m²."]}, "run_times": {"this_property": ["The learned potential PET-OMat, first guess at the structure, which DFT may not use (12 atoms): 7 s on 4 vCPUs (Intel Xeon).", "The learned potential PET-OMat, screening and relaxations of candidate slabs, 3 runs (at most 128 atoms): from 69 s (1 face) to 6.7 min (15 faces) on 16 vCPUs, summing to 9.7 min.", "r²SCAN+rVV10 single point, 6 runs: from 31 s (24 atoms, 4 k-points, cell with vacuum) to 4.0 min (24 atoms, 24 k-points) on 4 vCPUs, summing to 9.8 min.", "r²SCAN+rVV10 single point, 12 runs: from 23 s (60 atoms, 1 k-point, cell with vacuum) to 3.8 min (72 atoms, 6 k-points, cell with vacuum) on 16 vCPUs, summing to 18 min.", "r²SCAN+rVV10 single point, 2 runs: 9 s (24 atoms, 252 k-points) and 13 s (72 atoms, 28 k-points, cell with vacuum) on one H100 GPU.", "r²SCAN+rVV10 single point, 3 runs: from 22 s (12 atoms, 36 k-points) to 60 s (24 atoms, 9 k-points, cell with vacuum) on 4 vCPUs, summing to 1.8 min.", "r²SCAN+rVV10 single point (24 atoms, 9 k-points, cell with vacuum): 15 s on 16 vCPUs (AMD EPYC).", "r²SCAN+rVV10 relaxation in a fixed cell (24 atoms, 9 k-points, cell with vacuum, 4 steps): 5 s on one H100 GPU.", "r²SCAN+rVV10 relaxation in a fixed cell (24 atoms, 9 k-points, cell with vacuum, 5 steps): 2.8 min on 4 vCPUs (Intel Xeon Platinum 8488C).", "r²SCAN+rVV10 relaxation in a fixed cell (36 atoms, 9 k-points, cell with vacuum, 5 steps): 5 s on one H100 GPU.", "r²SCAN+rVV10 relaxation in a fixed cell, 6 runs (cell with vacuum): from 59 s (24 atoms, 9 k-points, 6 steps) to 4.0 min (96 atoms, 4 k-points, 5 steps) on 16 vCPUs (Intel Xeon), summing to 13 min.", "r²SCAN+rVV10 single point with band energies, 3 runs (cell with vacuum): from 86 s (36 atoms, 9 k-points, bands at 20 k-points) to 11 min (96 atoms, 4 k-points, bands at 12 k-points) on 16 vCPUs (Intel Xeon), summing to 15 min.", "r²SCAN+rVV10 single point with band energies, 2 runs (12 atoms, bands at 1 k-point): 28 s (3×3×3 k-mesh) and 36 s (36 k-points) on 4 vCPUs (Intel Xeon).", "HSE06 single point (12 atoms, 36 k-points): 39 s on 16 vCPUs (AMD EPYC).", "HSE06 single point, 4 runs (cell with vacuum): from 80 s (24 atoms, 4 k-points) to 2.5 min (24 atoms, 9 k-points) on 16 vCPUs (Intel Xeon), summing to 6.7 min.", "Together these used 18 vCPU-hours and 32 s of an H100.", "These runs were for 5 cuts of its faces together."]}}